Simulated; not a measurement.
{"series": "The Σ53 (6-41)[11-2] symmetric tilt boundary in bcc crystals", "what_changes": "the crystal", "about": "These values are gathered from the members' own records, and the series may have further members that aren't given here. A pair of members is compared in the methods that have both. The methods disagree on it if two put it in opposite orders, each by more than any stated margin, and it's otherwise too close to tell if one is within that margin. Signs are counted likewise. A percentage is null where the mean size is within the margin. Agreement between methods doesn't show that they're right.", "quantities": [{"quantity": "the boundary's energy, in J/m²", "methods_and_checks": ["DFT at 0 K in the DFT code, on the lowest form that a search with potentials found, but for any that was set aside. r²SCAN relaxed it, and PBEsol and RPBE are single points, scaled to their own bulk volumes. The parted faces keep the boundary's repeat, with no larger reconstruction, and may keep part of the boundary. This sort missed its lab check, of clean boundaries in metals. The median of three of our higher-energy boundaries stood for a polycrystal. The energies were measured hot, and ours are at 0 K. Works of separation are unchecked."], "members": [{"member": "Mo", "r²SCAN": 2.188, "PBEsol": 2.154, "RPBE": 1.966}, {"member": "Ta", "note": "The grains are distorted even in their middles (an atom's neighbours lie up to 0.16 Å from their places), so the two boundaries interact. ", "r²SCAN": 1.459, "PBEsol": 1.514, "RPBE": 1.341}, {"member": "W", "r²SCAN": 2.862, "PBEsol": 2.756, "RPBE": 2.558}], "agreement": {"margin": 0.02, "all methods": {"on_each_member's_sign": {"agree": 3, "disagree": 0}, "on_each_pair's_order": {"agree": 3, "disagree": 0}}, "PBEsol against r²SCAN": {"on_each_member's_sign": {"agree": 3, "disagree": 0}, "on_each_pair's_order": {"agree": 3, "disagree": 0}, "mean_difference": -0.0283, "mean_absolute_difference_as_percent_of_the_mean_size": 3.0, "mean_absolute_difference_in_changes_between_members_as_percent_of_their_mean_size": 11.5}, "RPBE against r²SCAN": {"on_each_member's_sign": {"agree": 3, "disagree": 0}, "on_each_pair's_order": {"agree": 3, "disagree": 0}, "mean_difference": -0.215, "mean_absolute_difference_as_percent_of_the_mean_size": 9.9, "mean_absolute_difference_in_changes_between_members_as_percent_of_their_mean_size": 13.3}}}, {"quantity": "the work of separation, in J/m²", "methods_and_checks": ["DFT at 0 K in the DFT code, on the lowest form that a search with potentials found, but for any that was set aside. r²SCAN relaxed it, and PBEsol and RPBE are single points, scaled to their own bulk volumes. The parted faces keep the boundary's repeat, with no larger reconstruction, and may keep part of the boundary. This sort missed its lab check, of clean boundaries in metals. The median of three of our higher-energy boundaries stood for a polycrystal. The energies were measured hot, and ours are at 0 K. Works of separation are unchecked."], "members": [{"member": "Mo", "r²SCAN": 4.4, "PBEsol": 4.66, "RPBE": 3.78}, {"member": "Ta", "note": "The grains are distorted even in their middles (an atom's neighbours lie up to 0.16 Å from their places), so the two boundaries interact. ", "r²SCAN": 4.1, "PBEsol": 4.16, "RPBE": 3.5}, {"member": "W", "r²SCAN": 4.91, "PBEsol": 5.08, "RPBE": 4.24}], "agreement": {"margin": 0.04, "all methods": {"on_each_member's_sign": {"agree": 3, "disagree": 0}, "on_each_pair's_order": {"agree": 3, "disagree": 0}}, "PBEsol against r²SCAN": {"on_each_member's_sign": {"agree": 3, "disagree": 0}, "on_each_pair's_order": {"agree": 3, "disagree": 0}, "mean_difference": 0.163, "mean_absolute_difference_as_percent_of_the_mean_size": 3.7, "mean_absolute_difference_in_changes_between_members_as_percent_of_their_mean_size": 24.7}, "RPBE against r²SCAN": {"on_each_member's_sign": {"agree": 3, "disagree": 0}, "on_each_pair's_order": {"agree": 3, "disagree": 0}, "mean_difference": -0.63, "mean_absolute_difference_as_percent_of_the_mean_size": 14.1, "mean_absolute_difference_in_changes_between_members_as_percent_of_their_mean_size": 8.6}}}, {"quantity": "the excess volume, in Å³/Å²", "methods_and_checks": ["DFT at 0 K in the DFT code, on the lowest form that a search with potentials found, but for any that was set aside. r²SCAN relaxed it, and PBEsol and RPBE are single points, scaled to their own bulk volumes. The parted faces keep the boundary's repeat, with no larger reconstruction, and may keep part of the boundary. This sort missed its lab check, of clean boundaries in metals. The median of three of our higher-energy boundaries stood for a polycrystal. The energies were measured hot, and ours are at 0 K. Works of separation are unchecked."], "members": [{"member": "Mo", "r²SCAN": 0.27}, {"member": "Ta", "note": "The grains are distorted even in their middles (an atom's neighbours lie up to 0.16 Å from their places), so the two boundaries interact. ", "r²SCAN": 0.2}, {"member": "W", "r²SCAN": 0.34}]}]}